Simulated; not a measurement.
{"formula": "ZrO2", "space_group": "Fm-3m", "property": "the optical frequencies, with the atoms that move in each", "method": {"name": "lattice dynamics at Γ, starting from the crystal as relaxed in SCAN", "program": "VASP 6.6.1", "run_in": "SCAN", "as_run": ["VASP calculated the vibrations at Γ from displacements in SCAN, for the relaxed crystal."], "in_general": "The harmonic frequencies at the zone centre of the primitive cell are calculated in the ground state's own method and magnetic order, for a metal or an insulator. They leave out the longitudinal shift, anharmonicity and the rest of the zone, so they can't show that a crystal is stable. Against 15 or more crystals' measurements, r²SCAN's and HSE06's highest frequency was typically 2 or 3% off, more if soft. Our DFT code gives the force constants, or VASP the forces on displaced atoms, from which our own scripts take them. The scripts impose the crystal's symmetry and the acoustic sum rule, and find the modes.", "caveats": ["Pure ZrO₂ is cubic only when very hot. Cubic crystals measured at room temperature usually hold Y or Ca, with O vacancies. This is the pure oxide."]}, "notes": ["VASP calculated the vibrations at Γ from displacements in SCAN, for the relaxed crystal."], "structure": {"cell": {"a": 5.087}, "sites": [["Zr", "4a", 0, 0, 0], ["O", "8c", 0.25, 0.25, 0.25]], "relaxed_in": "SCAN", "starting_structure": "a measured one from the Crystallography Open Database"}, "values": {"lowest_optical_vibration_at_Γ_in_cm⁻¹": 247, "highest_vibration_at_Γ_without_the_longitudinal_shift_in_cm⁻¹": 572}, "notes_on_the_results": {"notes": ["Optical vibrations at Γ in cm⁻¹, each with the element that has the largest share of its kinetic energy: 247 (×3, 74% O), 572 (×3, 100% O). In a polar crystal these are the transverse frequencies.", "Each element's frequency in cm⁻¹, if one of its atoms moved in every primitive cell, all in step, with the other atoms held, as a root mean square over sites and directions: Zr 126 and O 432. That leaves out the forces between an atom and its own copies, the nearest 3.6 Å away, so an atom that moved alone could be far faster. The root mean square of all the frequencies at Γ, with the three acoustic ones as zero, is 360 cm⁻¹."]}, "run_times": {"this_calculation": ["VASP, SCAN forces in one displaced cell for Γ phonons, 4 runs (3 atoms, 7×7×7 k-mesh): 22 to 65 s each on 16 vCPUs, summing to 2.4 min."]}}